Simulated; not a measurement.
{"formula": "La15Y4Mg", "space_group": "P4/mmm", "property": "magnetic ground state among collinear orders", "method": {"name": "r²SCAN", "program": "dft", "known_error": "On metals with no moment on V to Ni or in an f shell in our tests, it told rightly whether a magnet has a net moment or is an antiferromagnet in 4 of 7, gave moments to 7 of 18 that have no magnetic order, and made weak magnets' moments several times too large. Its competing phases and elements may have used any of our builds. Put on one zero, their energies agreed within 0.13 meV per atom in nine of ten, but about one magnetic run in fifty ended in another state."}, "notes": ["The moments are spins alone, and a site's is that within a sphere whose radius is about 0.4 of its atom's shortest bond.", "A label such as La1 counts that element's sites, in the structure's order.", "r²SCAN can give a metal moments that are too large, or that the real one lacks, and can choose the wrong order."], "caution": "Some of these results are doubtful; see the notes after them.", "structure": {"cell": {"a": 5.293, "c": 26.513}, "sites": [["La", "1a", 0, 0, 0], ["La", "2e", 0, 0.5, 0.5], ["La", "2g", 0, 0, 0.1974], ["La", "2g", 0, 0, 0.399], ["La", "4i", 0, 0.5, 0.0973], ["La", "4i", 0, 0.5, 0.2979], ["Y", "2h", 0.5, 0.5, 0.1972], ["Y", "2h", 0.5, 0.5, 0.3989], ["Mg", "1c", 0.5, 0.5, 0]], "relaxed_in": "r²SCAN", "starting_structure": "a calculated one from the Alexandria database"}, "values": {"magnetic_order": "antiferromagnetic", "kind_of_order_is_decided_in_this_method": true, "net_moment_μB_per_formula_unit": 0.0, "site_moments_μB": {"La1": [0.59, -0.59], "La3": [0.06, -0.06]}, "list_of_orders": [{"order": "the ground state's order (spins opposed in all of the La1–La1 pairs at 5.26 Å)", "energy_meV_per_magnetic_atom": -465}, {"order": "spins opposed in all of the La1–La1 pairs at 5.26 Å and all of the La4–La4 pairs at 5.26 Å", "energy_meV_per_magnetic_atom": -173}, {"order": "another order", "energy_meV_per_magnetic_atom": -152}, {"order": "parallel spins (0.2 to 0.6 μB on only 5/9 of the La and 0.2 μB on Y)", "energy_meV_per_magnetic_atom": 0}]}, "ground_state": {"method": "r²SCAN", "program": "dft", "energy_above_hull_meV_per_atom": 0}, "notes_on_the_results": {"notes": ["By their coarse meshes of k-points, the list's energies can be several meV off.", "Spins are opposed in all of the La1–La1 pairs at 5.29 Å and in none at 7.49 Å. The spins form alternating (110) layers, 3.7 Å apart.", "This is the lowest state found from 37 collinear starts. The list's distances and energies, per magnetic atom, are from rougher runs with fewer k-points, on the structure relaxed from parallel spins. With the two compared states relaxed and with the full k-points, this state lies 516 meV per magnetic atom below parallel spins. The list leaves out further states, from −141 up. The atoms that count as magnetic here are 7% of the La."]}}